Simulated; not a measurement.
{"formula": "Rb4I3Cl", "space_group": "Cmmm", "property": "effective masses", "method": {"name": "r²SCAN+rVV10 without spin–orbit coupling or phonons, as the bare bands' conductivity masses, averaged over each edge's carriers at 300 K", "program": "The DFT code and BoltzTraP2 26.3.1", "known_error": "We have no test on bands as narrow as its holes', whose masses depend strongly on the functional, and whose real carriers often hop as small polarons, while in our tests the electrons' masses of 12 semiconductors were 8% off HSE06's."}, "notes": ["A carrier's mass is the harmonic mean over directions.", "The distance to the next band is the least at one k-point, among the states within 0.1 eV of the edge.", "Spin–orbit coupling on its heavy atoms can change the masses markedly.", "The remaining notes are on the crystal's structure and ground state.", "The gap of a halide in r²SCAN+rVV10 is typically 25 to 35% too narrow, by our tests.", "With spin–orbit coupling a gap in r²SCAN+rVV10 is usually too narrow, so it needn't be nearer the real one than the gap without."], "structure": {"cell": {"a": 10.093, "b": 14.25, "c": 5.033}, "sites": [["Rb", "4g", 0.2308, 0, 0], ["Rb", "4j", 0, 0.239, 0.5], ["I", "2c", 0.5, 0, 0.5], ["I", "4e", 0.25, 0.25, 0], ["Cl", "2d", 0, 0, 0.5]], "relaxed_in": "r²SCAN+rVV10", "starting_structure": "a calculated one from the Alexandria database"}, "values": {"electron_mass_mₑ": 0.37, "electron_masses_by_direction_mₑ": {"along a": 0.37, "along b": 0.37, "along c": 0.38}, "electron_density_of_states_mass_mₑ": 0.37, "effective_density_of_conduction_states_at_300_K_per_cm3": 5.5e+18, "conduction_bottom_at": "Γ", "distance_to_the_next_conduction_band_eV": 0.68, "hole_mass_mₑ": 3.6, "hole_masses_by_direction_mₑ": {"along c": 1.3, "along b": 22, "along a": 28}, "hole_density_of_states_mass_mₑ": 4.6, "effective_density_of_valence_states_at_300_K_per_cm3": 2.5e+20, "valence_top_at": "Γ", "distance_to_the_next_valence_band_eV": 0.03}, "ground_state": {"method": "r²SCAN+rVV10", "program": "dft", "energy_above_hull_meV_per_atom": 20, "magnetic_order": "none"}, "run_times": {"this_property": ["r²SCAN+rVV10 single point with band energies (8 atoms, 32 k-points, bands at 33 k-points): 11 s on 4 vCPUs (Intel Xeon).", "r²SCAN+rVV10 single point with band energies, 5 runs (8 atoms, 32 k-points): from 5 s (bands at 124 k-points) to 18 s (bands at 320 k-points) on 16 vCPUs, summing to 51 s.", "BoltzTraP2, band interpolation and Boltzmann transport (8 atoms, 6 bands, 294 irreducible k-points): 7 s on 4 vCPUs (Intel Xeon).", "Together these used 15 vCPU-minutes."]}}